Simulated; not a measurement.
{"formula": "Mg3NbRh4", "space_group": "Pmmm", "property": "Bader charges", "method": {"name": "r²SCAN, with Bader's analysis of the density", "program": "our DFT code", "known_error": "In our tests on over 100 crystals, our DFT code's and VASP's mean charges of an element differed by 0.01 e in the median, and by about 0.3 e at most, in perchlorates, where our DFT code's match a calculation with all the electrons."}, "notes": ["Sites are numbered by element in the order of the structure's list, and are given only where an element's atoms differ by 0.05 e or more.", "A Bader charge is not an oxidation state: in a salt it's usually smaller, and in an alloy it also counts how the atoms share the space.", "Our own script averages the atoms' charges, and gives any maximum of the density on a bond between two like atoms of a non-metal or metalloid to those atoms.", "Electrons between the atoms, as in an electride, count as an atom's unless the density has a maximum there."], "structure": {"cell": {"a": 3.186, "b": 4.399, "c": 8.65}, "sites": [["Mg", "1a", 0, 0, 0], ["Mg", "2r", 0, 0.5, 0.2426], ["Nb", "1c", 0, 0, 0.5], ["Rh", "1f", 0.5, 0.5, 0], ["Rh", "1h", 0.5, 0.5, 0.5], ["Rh", "2s", 0.5, 0, 0.2647]], "relaxed_in": "r²SCAN", "starting_structure": "a calculated one from the Alexandria database"}, "values": {"mean_charges_e": {"Mg": 1.59, "Nb": 1.34, "Rh": -1.53}, "charges_of_unlike_sites_e": {"Rh1": -1.84, "Rh2": -1.29, "Rh3": -1.48}, "mean_basin_volumes_Å3": {"Mg": 5.2, "Nb": 12.8, "Rh": 23.2}}, "ground_state": {"method": "r²SCAN", "program": "our DFT code", "energy_above_hull_meV_per_atom": 34, "magnetic_order": "none"}, "notes_on_the_results": {"notes": ["The remaining notes are on the crystal's structure and ground state.", "The crystal lies 34 meV per atom above another structure of this formula, one built by analogy with a form of Mg₃Rh₄As, in space group I4/mmm."]}, "run_times": {"this_property": ["Our DFT code, r²SCAN single point with Bader charges (8 atoms, 704 k-points): 29 s on 4 vCPUs (AMD EPYC)."]}}